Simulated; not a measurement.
{"formula": "BaGeMoO5", "space_group": "C2/c", "property": "electric field gradients and quadrupole couplings", "method": {"name": "r²SCAN+U (U = 2.7 eV on Mo)", "program": "our DFT code", "known_error": "In our tests on 74 crystals, none a known magnet or with a U, 83 quadrupole couplings lay typically 10% from the measured ones, but small ones can be far off, and in four salts with nearly degenerate d orbitals Fe's Mössbauer splittings were mostly 1.6 to 3 times too large."}, "notes": ["The gradients are for atoms at rest. Vzz is the tensor's principal value of largest size. A coupling is the size of eQVzz/h, for the isotope's tabulated quadrupole moment Q (Stone, IAEA, INDC(NDS)-0833, 2021). A site's number counts its element's sites in the structure's order.", "The gradients are those of the magnetic state, whose order, uneven filling of the orbitals or slight distortion can give a site a gradient or an asymmetry that the structure's symmetry forbids. Where it makes a site's atoms differ, the largest is given. An NQR line leaves out the hyperfine field of that order, which would split it.", "The remaining notes are on the crystal's structure and ground state.", "In r²SCAN+U, our DFT code puts Mo₂O₃, of which our lists have no measured sample, 0.2 eV per Mo below a mixture of Mo and MoO₂, with the metal at its fitted energy. VASP, whose U acts on other orbitals, puts it 0.1 eV above. So the energy of a reaction in which trivalent Mo changes its valence is unsure by a few tenths of an eV per Mo, which can bear on the energy above the hull.", "The gap in r²SCAN+U may be too narrow, but a U on Mo or W can also open a gap in a crystal that is really a metal.", "r²SCAN+U can choose the wrong magnetic order, or give one to a crystal that really has none."], "caution": "Some of these results are doubtful; see the notes after them.", "values": {"sites": {"Ba": {"Vzz_1e21_V_per_m2": 14.5, "asymmetry": 0.16, "isotope": "137Ba", "quadrupole_coupling_size_MHz": 82.9, "highest_NQR_line_MHz": 41.6}, "Ge": {"Vzz_1e21_V_per_m2": 1.49, "asymmetry": 0.07, "isotope": "73Ge", "quadrupole_coupling_size_MHz": 7.08, "highest_NQR_line_MHz": 1.18}, "Mo": {"Vzz_1e21_V_per_m2": 13.1, "asymmetry": 1.0, "isotope": "95Mo", "quadrupole_coupling_size_MHz": 6.96, "highest_NQR_line_MHz": 1.84}, "O1": {"Vzz_1e21_V_per_m2": 1.26, "asymmetry": 0.27, "Vzz_axis": "at 24° to its shortest bond (to Mo)", "isotope": "17O", "quadrupole_coupling_size_MHz": 0.781, "highest_NQR_line_MHz": 0.231}, "O2": {"Vzz_1e21_V_per_m2": 9.85, "asymmetry": 0.39, "Vzz_axis": "towards a neighbouring Ge", "isotope": "17O", "quadrupole_coupling_size_MHz": 6.09, "highest_NQR_line_MHz": 1.78}, "O3": {"Vzz_1e21_V_per_m2": 10.7, "asymmetry": 0.29, "Vzz_axis": "towards a neighbouring Ge", "isotope": "17O", "quadrupole_coupling_size_MHz": 6.64, "highest_NQR_line_MHz": 1.96}}}, "structure": {"cell": {"a": 7.055, "b": 9.512, "c": 7.465, "beta": 114.05}, "sites": [["Ba", "4e", 0, 0.3343, 0.25], ["Ge", "4e", 0, 0.6913, 0.25], ["Mo", "4a", 0, 0, 0], ["O", "4e", 0, 0.0495, 0.25], ["O", "8f", 0.0929, 0.2066, 0.6061], ["O", "8f", 0.1937, 0.4231, 0.9084]], "relaxed_in": "r²SCAN+U (U = 2.7 eV on Mo)", "starting_structure": "a calculated one from the Alexandria database"}, "ground_state": {"method": "r²SCAN+U", "program": "our DFT code", "energy_above_hull_meV_per_atom": 14, "magnetic_order": "antiferromagnetic"}, "notes_on_the_results": {"notes": ["By Löwdin's projections, O1's p orbital along the axis of Vzz holds 1.60 electrons, and the two across it 1.64 each on average; O2's p orbital along the axis of Vzz holds 1.53 electrons, and the two across it 1.75 each on average; O3's p orbital along the axis of Vzz holds 1.52 electrons, and the two across it 1.77 each on average. These counts move charge from anions to cations, so they compare only between sites with like neighbours, and to about 0.03 electron. In our tests such counts followed large changes of a gradient, but not always those of about 10%.", "Where the asymmetry is near 1, Vzz's sign and axis say little.", "The remaining notes are on the crystal's structure and ground state.", "The electrons with a U may settle in several states, and this is the lowest that a search found in this cell."]}, "run_times": {"this_property": ["Our DFT code, r²SCAN+U single point with electric field gradients (32 atoms, 90 k-points, spin-polarised): 56 s on 16 vCPUs (Intel Xeon).", "Our DFT code, r²SCAN+U single point (32 atoms, 90 k-points, spin-polarised): 29 s on 16 vCPUs (AMD EPYC).", "Together these used 23 vCPU-minutes."]}}